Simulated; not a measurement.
{"formula": "CsRbTiTe3", "space_group": "C2/m", "property": "electric field gradients and quadrupole couplings", "method": {"name": "r²SCAN+rVV10", "program": "dft", "known_error": "In our tests on 74 crystals, 83 quadrupole couplings of various elements lay typically 10% from the measured ones, and within 25% four times in five, though small ones can be far off."}, "notes": ["The gradients are for atoms at rest. Vzz is the tensor's principal value of largest size. A coupling is the size of eQVzz/h, for the isotope's tabulated quadrupole moment Q (Stone, IAEA, INDC(NDS)-0833, 2021). A site's number counts its element's sites in the structure's order.", "Spin–orbit coupling is left out, which can move the gradients at and beside Te. In our tests it moved some heavy elements' by next to nothing, and Bi's in Bi₂Se₃ by over half.", "The remaining notes are on the crystal's structure and ground state.", "Without spin–orbit coupling, a narrow gap in r²SCAN+rVV10 of a compound of Sb, Te, Hg or Tl can be too wide as well as too narrow."], "caution": "Some of these results are doubtful; see the notes after them.", "structure": {"cell": {"a": 14.81, "b": 7.736, "c": 10.811, "beta": 123.57}, "sites": [["Cs", "4i", 0.1954, 0, 0.8273], ["Rb", "4i", 0.41, 0, 0.6358], ["Ti", "4i", 0.1177, 0, 0.1833], ["Te", "4g", 0, 0.2579, 0], ["Te", "4i", 0.1145, 0, 0.4161], ["Te", "4i", 0.3105, 0, 0.2439]], "relaxed_in": "r²SCAN+rVV10", "starting_structure": "a guess, made by putting other elements into another crystal's structure, and relaxing or resizing it with learned potentials"}, "values": {"sites": {"Cs": {"Vzz_1e21_V_per_m2": 3.37, "asymmetry": 0.9, "isotope": "133Cs", "quadrupole_coupling_size_MHz": 0.28, "highest_NQR_line_MHz": 0.055}, "Rb": {"Vzz_1e21_V_per_m2": -1.97, "asymmetry": 0.54, "isotope": "87Rb", "quadrupole_coupling_size_MHz": 6.35, "highest_NQR_line_MHz": 3.33}, "Ti": {"Vzz_1e21_V_per_m2": 4.03, "asymmetry": 0.23, "Vzz_axis": "along b", "isotope": "49Ti", "quadrupole_coupling_size_MHz": 24.0, "highest_NQR_line_MHz": 5.13}, "Te1": {"Vzz_1e21_V_per_m2": -7.4, "asymmetry": 0.55}, "Te2": {"Vzz_1e21_V_per_m2": 9.14, "asymmetry": 0.2}, "Te3": {"Vzz_1e21_V_per_m2": 7.17, "asymmetry": 0.45}}}, "ground_state": {"method": "r²SCAN+rVV10", "program": "dft", "energy_above_hull_meV_per_atom": 18, "magnetic_order": "none"}, "notes_on_the_results": {"notes": ["Where the asymmetry is near 1, Vzz's sign and axis say little."]}, "run_times": {"this_property": ["r²SCAN+rVV10 single point with electric field gradients (12 atoms, 100 k-points): 24 s on 16 vCPUs (Intel Xeon)."]}}